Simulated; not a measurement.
{"formula": "NpMn2Si2", "space_group": "I4/mmm", "property": "plasma frequency and Fermi velocity", "method": {"name": "r²SCAN", "program": "The DFT code and BoltzTraP2 26.3.1", "known_error": "In our tests on 28 metals, its plasma frequencies missed the measured ones by 13% in the median and were mostly too high, most of all in the magnets Fe and FeSn, at 1.7 and 2.6 times the measured."}, "notes": ["BoltzTraP2 interpolated the bands from 853 irreducible k-points. The sums over the Fermi surface are at 300 K, without spin–orbit coupling, averaged over magnetic domains. The plasma frequency is Drude's, unscreened. All electrons are taken to have one mean free path λ, which isn't calculated. Correlations that make electrons heavier are left out.", "In reality an actinide's 5f bands are much changed by spin–orbit coupling and by correlation, which are left out, so these figures are only a rough guide wherever those bands reach the Fermi level.", "These are the figures of the magnetic order that is given, and can change much with that order.", "The remaining notes are on the crystal's structure and ground state.", "A partly filled 5f shell has several states in r²SCAN, and a calculation can end in one that is up to 0.1 eV per atom above the lowest, with another gap and another ranking of the magnetic orders. In our tests, r²SCAN's volumes for metals with moments on uranium, plutonium or americium ran from 6% too small to 15% too large.", "The ground state's moments on neptunium are the spins alone, without the orbital moments that spin–orbit coupling brings. The real moments on neptunium, and their order, may be quite different, and in many such metals they vanish.", "DFT can miss strong correlation in the 5f bands of neptunium, so the real states at the Fermi level may be quite different.", "r²SCAN can give a metal moments that are too large, or that the real one lacks, and can choose the wrong order.", "r²SCAN's large moments on Mn made several metals' volumes over 5% too large in our tests."], "caution": "The crystal's structure or ground state is in some doubt; see the notes after the results.", "structure": {"cell": {"a": 4.029, "c": 10.446}, "sites": [["Np", "2a", 0, 0, 0], ["Mn", "4d", 0, 0.5, 0.25], ["Si", "4e", 0, 0, 0.3867]], "relaxed_in": "r²SCAN", "starting_structure": "a calculated one from the Materials Project"}, "values": {"plasma_frequency_eV": 1.51, "rms_fermi_velocity_1e5_m_per_s": 2.41, "resistivity_times_mean_free_path_1e-16_ohm_m2": 57.1, "lowest_plasma_frequency_eV": 1.49, "highest_plasma_frequency_eV": 1.55, "resistivity_times_mean_free_path_along_best_axis_1e-16_ohm_m2": 55.1, "resistivity_times_mean_free_path_along_worst_axis_1e-16_ohm_m2": 58.1}, "ground_state": {"method": "r²SCAN", "program": "dft", "energy_above_hull_meV_per_atom": 0, "magnetic_order": "antiferromagnetic"}, "notes_on_the_results": {"notes": ["The plasma frequency is 1.49 eV in the ab plane and 1.55 along c, with a root mean square of 1.51. On their own k-mesh, these sums have 0.25 states per eV and atom at the Fermi level.", "The resistivity times λ is 58.1 × 10⁻¹⁶ Ω m² in the ab plane and 55.1 along c, with a harmonic mean of 57.1.", "The remaining notes are on the crystal's structure and ground state.", "In its magnetic order, a distortion strains the crystal by up to 1.5% and shifts atoms by up to 0.04 Å, which is averaged out in the structure that is given."]}, "run_times": {"this_property": ["r²SCAN single point with band energies, 6 runs (10 atoms, 648 k-points, spin-polarised): from 47 s (bands at 134 k-points) to 77 s (bands at 427 k-points) on 16 vCPUs (AMD EPYC), summing to 6.0 min.", "BoltzTraP2, band interpolation and Boltzmann transport, 3 runs (10 atoms): from 4 s (10 bands, 134 irreducible k-points) to 6 s (10 bands, 853 irreducible k-points) on 4 vCPUs (AMD EPYC), summing to 16 s.", "Together these used 97 vCPU-minutes."]}}